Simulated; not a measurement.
{"formula": "MgNiSi", "space_group": "P4/nmm", "property": "Bader charges", "method": {"name": "r²SCAN, with Bader's analysis of the density", "program": "our DFT code", "known_error": "In our tests on over 100 crystals, our DFT code's and VASP's mean charges of an element differed by 0.01 e in the median, and by about 0.3 e at most, in perchlorates, where our DFT code's match a calculation with all the electrons."}, "notes": ["A Bader charge is not an oxidation state: in a salt it's usually smaller, and in an alloy it also counts how the atoms share the space.", "Our own script averages the atoms' charges, and gives any maximum of the density on a bond between two like atoms of a non-metal or metalloid to those atoms.", "Electrons between the atoms, as in an electride, count as an atom's unless the density has a maximum there."], "caution": "The crystal's structure or ground state is in some doubt; see the notes after the results.", "structure": {"origin_choice": 2, "cell": {"a": 3.854, "c": 6.007}, "sites": [["Mg", "2c", 0.25, 0.25, 0.3272], ["Ni", "2a", 0.75, 0.25, 0], ["Si", "2c", 0.25, 0.25, 0.7875]], "relaxed_in": "r²SCAN", "starting_structure": "a calculated one from the Alexandria database"}, "values": {"mean_charges_e": {"Mg": 1.59, "Ni": -0.71, "Si": -0.88}, "mean_basin_volumes_Å3": {"Mg": 6.2, "Ni": 14.5, "Si": 23.9}}, "ground_state": {"method": "r²SCAN", "program": "our DFT code", "energy_above_hull_meV_per_atom": 45, "magnetic_order": "none"}, "notes_on_the_results": {"notes": ["The remaining notes are on the crystal's structure and ground state.", "The crystal lies 45 meV per atom above another structure of this formula, one built by analogy with a form of MgNiGe, in space group Pnma."]}, "run_times": {"this_property": ["Our DFT code, r²SCAN single point with Bader charges (6 atoms, 972 k-points): 26 s on 4 vCPUs (Intel Xeon)."]}}